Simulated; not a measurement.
{"formula": "Rb3Ca4F12", "space_group": "Im-3", "property": "a calculation that gave no result", "of": {"calculation": "magnetocrystalline anisotropy", "settings": {"functional": "r2SCAN", "self-consistent": false}}, "method": {"name": "magnetocrystalline anisotropy, for the crystal as relaxed in r²SCAN", "program": "dft"}, "notes": ["The remaining notes are on the crystal's structure and ground state.", "r²SCAN can give a metal moments that are too large, or that the real one lacks, and can choose the wrong order."], "caution": "The crystal's structure or ground state is in some doubt; see the notes after the results.", "structure": {"cell": {"a": 8.918}, "sites": [["Rb", "6b", 0, 0.5, 0.5], ["Ca", "8c", 0.25, 0.25, 0.25], ["F", "24g", 0, 0.2514, 0.2711]], "relaxed_in": "r²SCAN", "starting_structure": "a calculated one from the Alexandria database"}, "ground_state": {"method": "r²SCAN", "program": "dft", "energy_above_hull_meV_per_atom": 76, "magnetic_order": "ferromagnetic", "kind_of_order_is_decided_in_this_method": false}, "notes_on_the_results": {"notes": ["No orbital moments are given, since in r²SCAN the moments shrink to 0.08 μB or less, from 0.08 in the ground state. By its cubic symmetry the crystal has no anisotropy of second order.", "The remaining notes are on the crystal's structure and ground state.", "The magnetic order is undecided, since the lowest states are too close to rank with confidence.", "The crystal's carriers and moments are those of holes in its anions' p bands. A functional without exact exchange spreads such holes too far, and so can a hybrid on the same symmetric structure. A real crystal would probably trap them, on single anions or in bonds between two, and not be a magnetic metal."]}, "run_times": {"this_calculation": ["r²SCAN single point with force-theorem magnetic anisotropy (19 atoms, 5×5×5 k-mesh, spin-polarised): 51 s on 16 vCPUs (Intel Xeon)."]}}